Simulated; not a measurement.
{"series": "the passivants of one N vacancy (at N104, a vacancy of N) in a stack of Si₃N₄ on the polar faces of GaN, by the passivant", "what_changes": "the passivant", "about": "These values are gathered from the members' own records, and the series may have further members that aren't given here. A pair of members is compared in the methods that have both. The methods disagree on it if two put it in opposite orders, each by more than any stated margin, and it's otherwise too close to tell if one is within that margin. Signs are counted likewise. A percentage is null where the mean size is within the margin. Agreement between methods doesn't show that they're right.", "quantities": [{"quantity": "the binding energy against the free atoms or radicals, in eV, with the Fermi level at mid-gap in GaN", "methods_and_checks": ["Plane-wave PAW DFT, with waves that fade out about a cutoff of 510 eV and end at 561, the one k-point (¼, ¼, ¼) and 0.01 eV of Gaussian smearing. The meta-GGA r²SCAN and the screened hybrid HSE06 each relaxed all the atoms, at a fixed lattice. The learned potential PET-MAD proposed the forms. Each defect is in its lowest held charge, and a group such as OH is whole unless a note says otherwise. A layer's band edges are calculated apart, in the same functional on a k-mesh, and lined up by the potential at its inner atoms. They are the bulk material's, and lack a thin layer's confinement, though a monolayer's are those of the lone sheet. A crystal's have r²SCAN's shift from spin–orbit coupling, which nothing else has, and a glass's lie in the tails of its bands. Against 10 measured activation energies of H₂'s reaction with dangling bonds and of the H's loss, with zero-point terms, HSE06 was 0.35 eV off on average (16% of their size). That missed our marks, but beat predicting no change between like cases. The others' mean misses were: HISS 0.36 eV (17%), r²SCAN 0.39 eV (18%). At the Si and Ge of a channel, its barriers counted from H₂ in the gas were on average 0.33 eV too low (21%), and its energies to free an H atom 0.48 eV too high (18%). Some of the measured barriers count from H₂ dissolved in the oxide, which could move that first error by 0.1 eV (6%) either way. Those are all in Si, SiGe, SiC or SiO₂, and no other material's, passivant's or step's energy was checked. r²SCAN's anharmonic X–H stretches were on average 2.6% from 12 measured ones, some of them on free surfaces. That failed our check, as it did no better between like cases than predicting no change. Against 10 measured levels of dangling bonds at Si and SiC under SiO₂, HSE06 was 0.58 eV off on average (28% of the gap). That failed our check, as it did no better between like cases than predicting no change. On Si its +1/0 levels were on average 0.31 eV too low (28%), and its 0/−1 levels 0.13 eV too high (12%). On SiC those of a C adatom over a second-layer C, which may not be the measured centre, were 2.01 eV too high (62%). On the hollow site, which was tried afterwards, its +1/0 level was 0.43 eV too low (13%), and its 0/−1 level 0.92 eV too high (28%). Against 46 measured levels of main-group defects in bulk crystals, placed in the middle of such stacks' channels, HSE06 gave a value for 43, and was 0.13 eV off on average (7% of the gap). That missed our marks, but beat predicting no change between like cases. Against 24 measured levels of transition metals placed likewise, HSE06 was 0.18 eV off on average (13% of the gap). That passed our check. Against 9 measured levels in insulators, which are less surely assigned, HSE06 gave a value for 7, and was 0.54 eV off on average (8% of the insulator's calculated gap), mostly too low. That missed our marks, but beat predicting no change between like cases. Against 36 measured valence offsets at insulators, HSE06 was 0.73 eV off on average (36% of their size), mostly too low. That missed our marks, but beat predicting no change between like cases. HSE06's isotropic hyperfine couplings were a median of 22% from 9 measured ones. That missed our marks, but beat predicting no change between like cases. For Si₃N₄ on the polar faces of GaN, the HSE06 barrier for holes from amorphous Si₃N₄ into GaN, at its (0001) face, is 0.10 eV (23%) over the median of 4 laboratories' measurements, which span 1.6 eV. For Si₃N₄ on the polar faces of GaN, the HSE06 barrier for holes from GaN into amorphous Si₃N₄, at its (000-1) face, is 0.51 eV (11% of the latter layer's calculated gap) under the median of 2 laboratories' measurements. At the nitride's K centre (a dangling bond on Si with three N behind it), HSE06 had the neutral's spin on that Si, as measured, at 6 of 6 sites, and the measured negative U at 2 of 6 sites (with no value at 1). The mean of its two levels was 1.22 eV too low (27% of the gap). This is no independent check. "]}, {"quantity": "the energy that passivation takes up, in eV, with atoms exchanged with their elements and the Fermi level at mid-gap in GaN", "methods_and_checks": ["Plane-wave PAW DFT, with waves that fade out about a cutoff of 510 eV and end at 561, the one k-point (¼, ¼, ¼) and 0.01 eV of Gaussian smearing. The meta-GGA r²SCAN and the screened hybrid HSE06 each relaxed all the atoms, at a fixed lattice. The learned potential PET-MAD proposed the forms. Each defect is in its lowest held charge, and a group such as OH is whole unless a note says otherwise. A layer's band edges are calculated apart, in the same functional on a k-mesh, and lined up by the potential at its inner atoms. They are the bulk material's, and lack a thin layer's confinement, though a monolayer's are those of the lone sheet. A crystal's have r²SCAN's shift from spin–orbit coupling, which nothing else has, and a glass's lie in the tails of its bands. Against 10 measured activation energies of H₂'s reaction with dangling bonds and of the H's loss, with zero-point terms, HSE06 was 0.35 eV off on average (16% of their size). That missed our marks, but beat predicting no change between like cases. The others' mean misses were: HISS 0.36 eV (17%), r²SCAN 0.39 eV (18%). At the Si and Ge of a channel, its barriers counted from H₂ in the gas were on average 0.33 eV too low (21%), and its energies to free an H atom 0.48 eV too high (18%). Some of the measured barriers count from H₂ dissolved in the oxide, which could move that first error by 0.1 eV (6%) either way. Those are all in Si, SiGe, SiC or SiO₂, and no other material's, passivant's or step's energy was checked. r²SCAN's anharmonic X–H stretches were on average 2.6% from 12 measured ones, some of them on free surfaces. That failed our check, as it did no better between like cases than predicting no change. Against 10 measured levels of dangling bonds at Si and SiC under SiO₂, HSE06 was 0.58 eV off on average (28% of the gap). That failed our check, as it did no better between like cases than predicting no change. On Si its +1/0 levels were on average 0.31 eV too low (28%), and its 0/−1 levels 0.13 eV too high (12%). On SiC those of a C adatom over a second-layer C, which may not be the measured centre, were 2.01 eV too high (62%). On the hollow site, which was tried afterwards, its +1/0 level was 0.43 eV too low (13%), and its 0/−1 level 0.92 eV too high (28%). Against 46 measured levels of main-group defects in bulk crystals, placed in the middle of such stacks' channels, HSE06 gave a value for 43, and was 0.13 eV off on average (7% of the gap). That missed our marks, but beat predicting no change between like cases. Against 24 measured levels of transition metals placed likewise, HSE06 was 0.18 eV off on average (13% of the gap). That passed our check. Against 9 measured levels in insulators, which are less surely assigned, HSE06 gave a value for 7, and was 0.54 eV off on average (8% of the insulator's calculated gap), mostly too low. That missed our marks, but beat predicting no change between like cases. Against 36 measured valence offsets at insulators, HSE06 was 0.73 eV off on average (36% of their size), mostly too low. That missed our marks, but beat predicting no change between like cases. HSE06's isotropic hyperfine couplings were a median of 22% from 9 measured ones. That missed our marks, but beat predicting no change between like cases. For Si₃N₄ on the polar faces of GaN, the HSE06 barrier for holes from amorphous Si₃N₄ into GaN, at its (0001) face, is 0.10 eV (23%) over the median of 4 laboratories' measurements, which span 1.6 eV. For Si₃N₄ on the polar faces of GaN, the HSE06 barrier for holes from GaN into amorphous Si₃N₄, at its (000-1) face, is 0.51 eV (11% of the latter layer's calculated gap) under the median of 2 laboratories' measurements. At the nitride's K centre (a dangling bond on Si with three N behind it), HSE06 had the neutral's spin on that Si, as measured, at 6 of 6 sites, and the measured negative U at 2 of 6 sites (with no value at 1). The mean of its two levels was 1.22 eV too low (27% of the gap). This is no independent check. "]}, {"quantity": "the level +2/+1 with the passivant, in eV over the valence edge of GaN", "methods_and_checks": ["Plane-wave PAW DFT, with waves that fade out about a cutoff of 510 eV and end at 561, the one k-point (¼, ¼, ¼) and 0.01 eV of Gaussian smearing. The meta-GGA r²SCAN and the screened hybrid HSE06 each relaxed all the atoms, at a fixed lattice. The learned potential PET-MAD proposed the forms. Each defect is in its lowest held charge, and a group such as OH is whole unless a note says otherwise. A layer's band edges are calculated apart, in the same functional on a k-mesh, and lined up by the potential at its inner atoms. They are the bulk material's, and lack a thin layer's confinement, though a monolayer's are those of the lone sheet. A crystal's have r²SCAN's shift from spin–orbit coupling, which nothing else has, and a glass's lie in the tails of its bands. Against 10 measured activation energies of H₂'s reaction with dangling bonds and of the H's loss, with zero-point terms, HSE06 was 0.35 eV off on average (16% of their size). That missed our marks, but beat predicting no change between like cases. The others' mean misses were: HISS 0.36 eV (17%), r²SCAN 0.39 eV (18%). At the Si and Ge of a channel, its barriers counted from H₂ in the gas were on average 0.33 eV too low (21%), and its energies to free an H atom 0.48 eV too high (18%). Some of the measured barriers count from H₂ dissolved in the oxide, which could move that first error by 0.1 eV (6%) either way. Those are all in Si, SiGe, SiC or SiO₂, and no other material's, passivant's or step's energy was checked. r²SCAN's anharmonic X–H stretches were on average 2.6% from 12 measured ones, some of them on free surfaces. That failed our check, as it did no better between like cases than predicting no change. Against 10 measured levels of dangling bonds at Si and SiC under SiO₂, HSE06 was 0.58 eV off on average (28% of the gap). That failed our check, as it did no better between like cases than predicting no change. On Si its +1/0 levels were on average 0.31 eV too low (28%), and its 0/−1 levels 0.13 eV too high (12%). On SiC those of a C adatom over a second-layer C, which may not be the measured centre, were 2.01 eV too high (62%). On the hollow site, which was tried afterwards, its +1/0 level was 0.43 eV too low (13%), and its 0/−1 level 0.92 eV too high (28%). Against 46 measured levels of main-group defects in bulk crystals, placed in the middle of such stacks' channels, HSE06 gave a value for 43, and was 0.13 eV off on average (7% of the gap). That missed our marks, but beat predicting no change between like cases. Against 24 measured levels of transition metals placed likewise, HSE06 was 0.18 eV off on average (13% of the gap). That passed our check. Against 9 measured levels in insulators, which are less surely assigned, HSE06 gave a value for 7, and was 0.54 eV off on average (8% of the insulator's calculated gap), mostly too low. That missed our marks, but beat predicting no change between like cases. Against 36 measured valence offsets at insulators, HSE06 was 0.73 eV off on average (36% of their size), mostly too low. That missed our marks, but beat predicting no change between like cases. HSE06's isotropic hyperfine couplings were a median of 22% from 9 measured ones. That missed our marks, but beat predicting no change between like cases. For Si₃N₄ on the polar faces of GaN, the HSE06 barrier for holes from amorphous Si₃N₄ into GaN, at its (0001) face, is 0.10 eV (23%) over the median of 4 laboratories' measurements, which span 1.6 eV. For Si₃N₄ on the polar faces of GaN, the HSE06 barrier for holes from GaN into amorphous Si₃N₄, at its (000-1) face, is 0.51 eV (11% of the latter layer's calculated gap) under the median of 2 laboratories' measurements. At the nitride's K centre (a dangling bond on Si with three N behind it), HSE06 had the neutral's spin on that Si, as measured, at 6 of 6 sites, and the measured negative U at 2 of 6 sites (with no value at 1). The mean of its two levels was 1.22 eV too low (27% of the gap). This is no independent check. "]}, {"quantity": "the level +1/0 with the passivant, in eV over the valence edge of GaN", "methods_and_checks": ["Plane-wave PAW DFT, with waves that fade out about a cutoff of 510 eV and end at 561, the one k-point (¼, ¼, ¼) and 0.01 eV of Gaussian smearing. The meta-GGA r²SCAN and the screened hybrid HSE06 each relaxed all the atoms, at a fixed lattice. The learned potential PET-MAD proposed the forms. Each defect is in its lowest held charge, and a group such as OH is whole unless a note says otherwise. A layer's band edges are calculated apart, in the same functional on a k-mesh, and lined up by the potential at its inner atoms. They are the bulk material's, and lack a thin layer's confinement, though a monolayer's are those of the lone sheet. A crystal's have r²SCAN's shift from spin–orbit coupling, which nothing else has, and a glass's lie in the tails of its bands. Against 10 measured activation energies of H₂'s reaction with dangling bonds and of the H's loss, with zero-point terms, HSE06 was 0.35 eV off on average (16% of their size). That missed our marks, but beat predicting no change between like cases. The others' mean misses were: HISS 0.36 eV (17%), r²SCAN 0.39 eV (18%). At the Si and Ge of a channel, its barriers counted from H₂ in the gas were on average 0.33 eV too low (21%), and its energies to free an H atom 0.48 eV too high (18%). Some of the measured barriers count from H₂ dissolved in the oxide, which could move that first error by 0.1 eV (6%) either way. Those are all in Si, SiGe, SiC or SiO₂, and no other material's, passivant's or step's energy was checked. r²SCAN's anharmonic X–H stretches were on average 2.6% from 12 measured ones, some of them on free surfaces. That failed our check, as it did no better between like cases than predicting no change. Against 10 measured levels of dangling bonds at Si and SiC under SiO₂, HSE06 was 0.58 eV off on average (28% of the gap). That failed our check, as it did no better between like cases than predicting no change. On Si its +1/0 levels were on average 0.31 eV too low (28%), and its 0/−1 levels 0.13 eV too high (12%). On SiC those of a C adatom over a second-layer C, which may not be the measured centre, were 2.01 eV too high (62%). On the hollow site, which was tried afterwards, its +1/0 level was 0.43 eV too low (13%), and its 0/−1 level 0.92 eV too high (28%). Against 46 measured levels of main-group defects in bulk crystals, placed in the middle of such stacks' channels, HSE06 gave a value for 43, and was 0.13 eV off on average (7% of the gap). That missed our marks, but beat predicting no change between like cases. Against 24 measured levels of transition metals placed likewise, HSE06 was 0.18 eV off on average (13% of the gap). That passed our check. Against 9 measured levels in insulators, which are less surely assigned, HSE06 gave a value for 7, and was 0.54 eV off on average (8% of the insulator's calculated gap), mostly too low. That missed our marks, but beat predicting no change between like cases. Against 36 measured valence offsets at insulators, HSE06 was 0.73 eV off on average (36% of their size), mostly too low. That missed our marks, but beat predicting no change between like cases. HSE06's isotropic hyperfine couplings were a median of 22% from 9 measured ones. That missed our marks, but beat predicting no change between like cases. For Si₃N₄ on the polar faces of GaN, the HSE06 barrier for holes from amorphous Si₃N₄ into GaN, at its (0001) face, is 0.10 eV (23%) over the median of 4 laboratories' measurements, which span 1.6 eV. For Si₃N₄ on the polar faces of GaN, the HSE06 barrier for holes from GaN into amorphous Si₃N₄, at its (000-1) face, is 0.51 eV (11% of the latter layer's calculated gap) under the median of 2 laboratories' measurements. At the nitride's K centre (a dangling bond on Si with three N behind it), HSE06 had the neutral's spin on that Si, as measured, at 6 of 6 sites, and the measured negative U at 2 of 6 sites (with no value at 1). The mean of its two levels was 1.22 eV too low (27% of the gap). This is no independent check. "]}, {"quantity": "the level 0/−1 with the passivant, in eV over the valence edge of GaN", "methods_and_checks": ["Plane-wave PAW DFT, with waves that fade out about a cutoff of 510 eV and end at 561, the one k-point (¼, ¼, ¼) and 0.01 eV of Gaussian smearing. The meta-GGA r²SCAN and the screened hybrid HSE06 each relaxed all the atoms, at a fixed lattice. The learned potential PET-MAD proposed the forms. Each defect is in its lowest held charge, and a group such as OH is whole unless a note says otherwise. A layer's band edges are calculated apart, in the same functional on a k-mesh, and lined up by the potential at its inner atoms. They are the bulk material's, and lack a thin layer's confinement, though a monolayer's are those of the lone sheet. A crystal's have r²SCAN's shift from spin–orbit coupling, which nothing else has, and a glass's lie in the tails of its bands. Against 10 measured activation energies of H₂'s reaction with dangling bonds and of the H's loss, with zero-point terms, HSE06 was 0.35 eV off on average (16% of their size). That missed our marks, but beat predicting no change between like cases. The others' mean misses were: HISS 0.36 eV (17%), r²SCAN 0.39 eV (18%). At the Si and Ge of a channel, its barriers counted from H₂ in the gas were on average 0.33 eV too low (21%), and its energies to free an H atom 0.48 eV too high (18%). Some of the measured barriers count from H₂ dissolved in the oxide, which could move that first error by 0.1 eV (6%) either way. Those are all in Si, SiGe, SiC or SiO₂, and no other material's, passivant's or step's energy was checked. r²SCAN's anharmonic X–H stretches were on average 2.6% from 12 measured ones, some of them on free surfaces. That failed our check, as it did no better between like cases than predicting no change. Against 10 measured levels of dangling bonds at Si and SiC under SiO₂, HSE06 was 0.58 eV off on average (28% of the gap). That failed our check, as it did no better between like cases than predicting no change. On Si its +1/0 levels were on average 0.31 eV too low (28%), and its 0/−1 levels 0.13 eV too high (12%). On SiC those of a C adatom over a second-layer C, which may not be the measured centre, were 2.01 eV too high (62%). On the hollow site, which was tried afterwards, its +1/0 level was 0.43 eV too low (13%), and its 0/−1 level 0.92 eV too high (28%). Against 46 measured levels of main-group defects in bulk crystals, placed in the middle of such stacks' channels, HSE06 gave a value for 43, and was 0.13 eV off on average (7% of the gap). That missed our marks, but beat predicting no change between like cases. Against 24 measured levels of transition metals placed likewise, HSE06 was 0.18 eV off on average (13% of the gap). That passed our check. Against 9 measured levels in insulators, which are less surely assigned, HSE06 gave a value for 7, and was 0.54 eV off on average (8% of the insulator's calculated gap), mostly too low. That missed our marks, but beat predicting no change between like cases. Against 36 measured valence offsets at insulators, HSE06 was 0.73 eV off on average (36% of their size), mostly too low. That missed our marks, but beat predicting no change between like cases. HSE06's isotropic hyperfine couplings were a median of 22% from 9 measured ones. That missed our marks, but beat predicting no change between like cases. For Si₃N₄ on the polar faces of GaN, the HSE06 barrier for holes from amorphous Si₃N₄ into GaN, at its (0001) face, is 0.10 eV (23%) over the median of 4 laboratories' measurements, which span 1.6 eV. For Si₃N₄ on the polar faces of GaN, the HSE06 barrier for holes from GaN into amorphous Si₃N₄, at its (000-1) face, is 0.51 eV (11% of the latter layer's calculated gap) under the median of 2 laboratories' measurements. At the nitride's K centre (a dangling bond on Si with three N behind it), HSE06 had the neutral's spin on that Si, as measured, at 6 of 6 sites, and the measured negative U at 2 of 6 sites (with no value at 1). The mean of its two levels was 1.22 eV too low (27% of the gap). This is no independent check. "]}, {"quantity": "the level +2/0 with the passivant, in eV over the valence edge of GaN", "methods_and_checks": ["Plane-wave PAW DFT, with waves that fade out about a cutoff of 510 eV and end at 561, the one k-point (¼, ¼, ¼) and 0.01 eV of Gaussian smearing. The meta-GGA r²SCAN and the screened hybrid HSE06 each relaxed all the atoms, at a fixed lattice. The learned potential PET-MAD proposed the forms. Each defect is in its lowest held charge, and a group such as OH is whole unless a note says otherwise. A layer's band edges are calculated apart, in the same functional on a k-mesh, and lined up by the potential at its inner atoms. They are the bulk material's, and lack a thin layer's confinement, though a monolayer's are those of the lone sheet. A crystal's have r²SCAN's shift from spin–orbit coupling, which nothing else has, and a glass's lie in the tails of its bands. Against 10 measured activation energies of H₂'s reaction with dangling bonds and of the H's loss, with zero-point terms, HSE06 was 0.35 eV off on average (16% of their size). That missed our marks, but beat predicting no change between like cases. The others' mean misses were: HISS 0.36 eV (17%), r²SCAN 0.39 eV (18%). At the Si and Ge of a channel, its barriers counted from H₂ in the gas were on average 0.33 eV too low (21%), and its energies to free an H atom 0.48 eV too high (18%). Some of the measured barriers count from H₂ dissolved in the oxide, which could move that first error by 0.1 eV (6%) either way. Those are all in Si, SiGe, SiC or SiO₂, and no other material's, passivant's or step's energy was checked. r²SCAN's anharmonic X–H stretches were on average 2.6% from 12 measured ones, some of them on free surfaces. That failed our check, as it did no better between like cases than predicting no change. Against 10 measured levels of dangling bonds at Si and SiC under SiO₂, HSE06 was 0.58 eV off on average (28% of the gap). That failed our check, as it did no better between like cases than predicting no change. On Si its +1/0 levels were on average 0.31 eV too low (28%), and its 0/−1 levels 0.13 eV too high (12%). On SiC those of a C adatom over a second-layer C, which may not be the measured centre, were 2.01 eV too high (62%). On the hollow site, which was tried afterwards, its +1/0 level was 0.43 eV too low (13%), and its 0/−1 level 0.92 eV too high (28%). Against 46 measured levels of main-group defects in bulk crystals, placed in the middle of such stacks' channels, HSE06 gave a value for 43, and was 0.13 eV off on average (7% of the gap). That missed our marks, but beat predicting no change between like cases. Against 24 measured levels of transition metals placed likewise, HSE06 was 0.18 eV off on average (13% of the gap). That passed our check. Against 9 measured levels in insulators, which are less surely assigned, HSE06 gave a value for 7, and was 0.54 eV off on average (8% of the insulator's calculated gap), mostly too low. That missed our marks, but beat predicting no change between like cases. Against 36 measured valence offsets at insulators, HSE06 was 0.73 eV off on average (36% of their size), mostly too low. That missed our marks, but beat predicting no change between like cases. HSE06's isotropic hyperfine couplings were a median of 22% from 9 measured ones. That missed our marks, but beat predicting no change between like cases. For Si₃N₄ on the polar faces of GaN, the HSE06 barrier for holes from amorphous Si₃N₄ into GaN, at its (0001) face, is 0.10 eV (23%) over the median of 4 laboratories' measurements, which span 1.6 eV. For Si₃N₄ on the polar faces of GaN, the HSE06 barrier for holes from GaN into amorphous Si₃N₄, at its (000-1) face, is 0.51 eV (11% of the latter layer's calculated gap) under the median of 2 laboratories' measurements. At the nitride's K centre (a dangling bond on Si with three N behind it), HSE06 had the neutral's spin on that Si, as measured, at 6 of 6 sites, and the measured negative U at 2 of 6 sites (with no value at 1). The mean of its two levels was 1.22 eV too low (27% of the gap). This is no independent check. "], "members": [{"member": "F", "HSE06": 2.53, "HISS": 3.0, "TASK": 2.24, "r²SCAN": 1.95}, {"member": "H", "note": "In HSE06's charge +2 the passivant is beyond a covalent bond's length from every atom of the stack.", "HSE06": 2.07, "HISS": 2.55, "TASK": 1.64, "r²SCAN": 1.48}], "agreement": {"margin": 0.05, "HISS against HSE06": {"on_each_member's_sign": {"agree": 2, "disagree": 0}, "on_each_pair's_order": {"agree": 1, "disagree": 0}, "mean_difference": 0.475, "mean_absolute_difference_as_percent_of_the_mean_size": 20.7, "mean_absolute_difference_in_changes_between_members_as_percent_of_their_mean_size": 2.2}, "TASK against HSE06": {"on_each_member's_sign": {"agree": 2, "disagree": 0}, "on_each_pair's_order": {"agree": 1, "disagree": 0}, "mean_difference": -0.36, "mean_absolute_difference_as_percent_of_the_mean_size": 15.7, "mean_absolute_difference_in_changes_between_members_as_percent_of_their_mean_size": 30.4}, "r²SCAN against HSE06": {"on_each_member's_sign": {"agree": 2, "disagree": 0}, "on_each_pair's_order": {"agree": 1, "disagree": 0}, "mean_difference": -0.585, "mean_absolute_difference_as_percent_of_the_mean_size": 25.4, "mean_absolute_difference_in_changes_between_members_as_percent_of_their_mean_size": 2.2}}}]}